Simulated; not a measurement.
{"property": "capture of carriers at a defect's level", "host": "hexagonal La₂O₃", "formula": "La2O3", "space_group": "P-3m1", "defect": "N on a site of O", "symbol": "N_O", "level": "(+4/+3)", "method": "Every value is calculated by DFT, and not measured, in our plane-wave PAW DFT code. Each is under its method's name: the screened hybrid HSE06; DD-r²SCAN, which is r²SCAN with a share of 1/ε∞ = 0.225 of unscreened exact exchange; the middle-range hybrid HISS; or plain r²SCAN, whose gap is too narrow. The cell has 120 sites, on r²SCAN's lattice, with one mean-value k-point and smooth cutoffs centred on 510 eV (HSE06 and HISS) and 540 eV (DD-r²SCAN and r²SCAN). Each charge's start came from a search of many sites, shapes and spins in r²SCAN and HSE06, on an earlier build. HSE06 relaxed those starts. To find two states that a downhill path joins, one charge's structure is then given the other charge and relaxed. Each method relaxed both states at those spins, and followed each along the line through the minima, with closed shells kept unpolarised. Lower electronic states were searched for at both minima's structures, and not at the other points. The points take a looser SCF tolerance than the default, which moved a test's energy by under 0.2 meV. Where the carrier leaves its orbital on the defect, the difference of the two curves is extended as a straight line. Levels have Kumagai and Oba's correction (Phys. Rev. B 89, 195205), and count from that method's own band edges. The ions beyond the cell are added, as a second vibration that a point charge displaces, to the relaxation energies, Huang–Rhys factors, light, barriers and cross-sections. Cross-sections follow Alkauskas, Yan and Van de Walle (Phys. Rev. B 90, 075202), on each method's anharmonic curves. All take HSE06's electron–phonon coupling with the bands within 26 meV of the edge, uncorrected for the cell's charge, and a point charge's Sommerfeld factor at HSE06's harmonic mean mass. That analysis is by our own code. There is no spin–orbit coupling, dispersion term, vibrational entropy or narrowing of the gap by vibrations.", "lab_check": {"result": "This kind missed most of the marks that were set before it was compared with measurements. Only its levels passed. The figures are HSE06's, mostly for Si, Ge and GaN, and no gate oxide or silicon nitride was checked.", "levels": "Passed in HSE06 and DD-r²SCAN, and missed in the other two. 55 of 57 were found, and missed by 0.13 eV on average (10% of the gap), and by up to 0.67. DD-r²SCAN's missed by 0.13, HISS's by 0.18 and r²SCAN's by 0.28. Differences within a host missed by 0.14 eV, which is 90% of their mean size, though those over 0.2 eV had the right sign in 93% of pairs. The only three in oxides (Ga₂O₃ and ZnO) were all about 0.4 eV too shallow (34 to 71% of their depth). HSE06's gaps of GaN and AlN are 8% too narrow, and the other hybrids' 5 to 16% too wide. Oxides' gaps may be further off.", "relaxation_energies": "Missed. 20 were too large by 0.17 eV on average (53% of the measured mean), as an offset and not a factor, and the other hybrids' were larger still. In GaN about 0.07 eV of that comes from how the measured ones are defined. Changes within a host were good to 28%, and those over 0.1 eV had the right sign in 96% of pairs. Ten phonon energies were 37% too low, largely as they leave out the ions beyond the cell.", "light": "Missed. All 16 energies were too low, by 0.45 eV on average (17%; DD-r²SCAN's missed by 12% and HISS's by 11%) and by up to 1.3 in ZnO, though changes over 0.2 eV within a host all had the right sign. Ten widths in GaN were within 11% on average, but their order was unreliable.", "cross_sections": "Missed badly. 30 of 44 got a value. The 16 that release under three times their relaxation energy were off by a median factor of 10, and by up to 10⁵. The other 14 were off by a median factor of about 6,000, and by up to 10¹⁰ or more, nearly all too low, as were all 7 at attractive centres.", "barriers": "Missed. The cross-sections' own had a value for only 11, which missed by 0.02 eV on average, or as much as their size. Of the 16 classical barriers on the curves, 8 were under 0.1 eV, and the rest were 0.12 to 2.3 eV. So a high barrier or a small cross-section here doesn't show that the real capture is slow."}, "known_error": "A random sample, of 69 levels of 25 defects, was repeated in HSE06 in a cell about twice as large, at one k-point. In gaps over 2 eV the levels moved by 0.3% of the gap on average, the relaxation energies by 1.5% of their mean and the barriers by 5% of theirs. In narrower gaps those were 1.3%, 7% and 27%, the last mostly in a few cases. Cross-sections typically moved under twofold, but at worst by over 10⁵ (in Ge). By the later, fuller set of those repeats, about one in nine distances between the minima, and one in seven Huang–Rhys factors, moved by 10% or more. Searching 26 crossings in all coordinates changed their barriers by about 20% of their mean, and lowered 5 by over 0.1 eV. In a small cell, VASP's HSE06 repeated 172 sums of the two relaxation energies to 0.3% of their mean in the wider gaps, and to 0.5% in the narrower. In one more it ended in another electronic state, and was 55% higher. A barrier that rests on an extended curve is rough. Searching 61 defects again, with three times the random moves, found a lower state at 7 of their 183 stable charges (4%).", "definitions": "Q is the mass-weighted distance along the straight line from the higher charge's minimum (x = 0) to the lower's (x = 1). A charge's relaxation energy is its energy at the other's structure above its own minimum. Its phonon energy is from the cell's curvature along Q about that minimum, and its Huang–Rhys factor counts the phonons in its relaxation. A barrier on the curves is the least classical energy at which the two states meet, with the carrier at its band's edge. Tunnelling or a crossing off the line can make a real activation energy far lower, and a repulsive centre's field adds to it. Marcus's is (released − λ)²/4λ, for the mean relaxation energy λ, where the two are within twofold. A capture is inverted if it releases more than the final charge's relaxation energy. Light's energies are vertical ones, between the level and that band's edge. They're given where they lie in the gap and both charges keep the carrier on the defect, and don't show that it glows. A width is at half height, for a Gaussian. It takes one vibration along the line for all those in the cell, and so is narrower than they would give wherever soft and stiff ones both take part. A cross-section is for direct capture by many phonons alone, into one final structure, and is the coefficient over √(3kT/m), with the density-of-states mass. It leaves out capture through excited or hydrogen-like states, other vibrations, Auger capture and light, so a real one can be far larger. The carrier is taken to be in its band, though many oxides trap holes by themselves. A host's atom between the sites, with an empty site beside it, has sometimes just swung aside by about 1 Å, with its bonds whole. A small v is a vacancy.", "notes_with_values_in_HSE06_unless_they_name_another_method": ["In this host HSE06 traps a hole with no defect, about 0.29 eV from its band's edge. So a defect binds one only by as much as its level is deeper than that.", "Some of these results are doubtful; see the notes after them."], "band_gap_eV": {"HSE06": 5.24, "DD-r²SCAN": 6.03, "HISS": 5.89, "r²SCAN": 4.23}, "level_above_valence_band_eV": {"HSE06": 4.54, "DD-r²SCAN": 5.08, "HISS": 5.19, "r²SCAN": 3.78}, "distance_between_the_minima_u½Å": {"HSE06": 2.91, "DD-r²SCAN": 2.86, "HISS": 2.88, "r²SCAN": 2.56}, "longest_move_of_an_atom_Å": {"HSE06": 0.11, "DD-r²SCAN": 0.11, "HISS": 0.11, "r²SCAN": 0.1}, "part_of_each_relaxation_energy_from_ions_beyond_the_cell_eV": 0.31, "states": [{"charge": 4, "net_spin_μB": 1, "structure_in_HSE06": "One N lies 0.94 Å from a 4-fold site of O, with 2 O at 1.34 Å and 4 La at 2.69 to 3.25 Å. Of the host's other atoms, these have drawn together: La–O from 3.68 to 2.78 Å. Of the host's other atoms, these have drawn apart: O–La from 2.37 to 3.32 Å and O–La from 2.37 to 3.27 Å.", "relaxation_energy_eV": {"HSE06": 1.02, "DD-r²SCAN": 1.06, "HISS": 1.08, "r²SCAN": 0.89}, "phonon_energy_meV": {"HSE06": 27, "DD-r²SCAN": 28, "HISS": 28, "r²SCAN": 27}, "Huang_Rhys_factor": {"HSE06": 32.0, "DD-r²SCAN": 32.0, "HISS": 33.0, "r²SCAN": 26.0}}, {"charge": 3, "net_spin_μB": 2, "structure_in_HSE06": "One N lies 0.91 Å from a 4-fold site of O, with 2 O at 1.34 Å and 4 La at 2.70 to 3.20 Å. A 4-fold site of O is empty, 1.02 Å from the O and 2.36 Å from the N. Those two atoms are 1.34 Å apart. Of the host's other atoms, these have drawn together: La–O from 3.68 to 2.72 Å. Of the host's other atoms, these have drawn apart: O–La from 2.37 to 3.26 Å.", "relaxation_is_a_rough_one_from_an_extended_curve_in": "HSE06, DD-r²SCAN, HISS and r²SCAN", "relaxation_energy_eV": {"HSE06": 0.82, "DD-r²SCAN": 0.89, "HISS": 0.97, "r²SCAN": 0.73}, "phonon_energy_meV": {"HSE06": 25, "DD-r²SCAN": 27, "HISS": 27, "r²SCAN": 25}, "Huang_Rhys_factor": {"HSE06": 25.0, "DD-r²SCAN": 27.0, "HISS": 30.0, "r²SCAN": 22.0}}], "electron_capture": {"reaction": "N_O(+4) + e⁻ → N_O(+3)", "centre": "attractive", "energy_released_eV": {"HSE06": 0.69, "DD-r²SCAN": 0.95, "HISS": 0.7, "r²SCAN": 0.45}, "barrier_rests_on_an_extended_curve_in": "HSE06, DD-r²SCAN, HISS and r²SCAN", "barrier_on_the_curves_eV": {"HSE06": 0.01, "DD-r²SCAN": 0.0, "HISS": 0.02, "r²SCAN": 0.03}, "Marcus's_barrier_eV": {"HSE06": 0.01, "DD-r²SCAN": 0.0, "HISS": 0.03, "r²SCAN": 0.04}, "absorbed_light_that_frees_the_carrier_eV": {"HSE06": 1.72, "DD-r²SCAN": 2.01, "HISS": 1.79, "r²SCAN": 1.34}, "doubts_on_the_cross_section": "A value over 4.1e-14 cm² passes what s-wave scattering allows at 300 K, so it only shows that the capture is very fast.", "direct_multiphonon_cross_section_at_300_K_cm²": {"HSE06": 1.7e-12, "DD-r²SCAN": 2e-12, "HISS": 8.1e-13, "r²SCAN": 5.1e-13}, "its_range_among_the_hybrids_in_decades": 0.4, "in_HSE06": {"coupling_eV_per_u½Å": 0.057, "coupling_taken_at": "N_O(+3)", "Sommerfeld_factor_at_300_K": 25.0, "coefficient_at_300_K_cm³_per_s": 2e-05, "cross_section_cm²": {"150 K": 3.9e-12, "450 K": 1e-12}, "its_activation_energy_near_300_K_eV": -0.03}}, "hole_capture": {"reaction": "N_O(+3) + h⁺ → N_O(+4)", "centre": "repulsive", "energy_released_eV": {"HSE06": 4.54, "DD-r²SCAN": 5.08, "HISS": 5.19, "r²SCAN": 3.78}, "barrier_on_the_curves_eV": {"HSE06": "over 2.5", "DD-r²SCAN": "over 2.5", "HISS": "over 2.5"}, "Marcus's_barrier_eV": {"HSE06": "over 2.5", "DD-r²SCAN": "over 2.5", "HISS": "over 2.5", "r²SCAN": "over 2.5"}, "emitted_light_eV": {"HSE06": 3.52, "DD-r²SCAN": 4.02, "HISS": 4.11, "r²SCAN": 2.89}, "its_width_at_0_K_eV": {"HSE06": 0.47, "DD-r²SCAN": 0.48, "HISS": 0.48, "r²SCAN": 0.45}, "doubts_on_the_cross_section": "In HSE06 the capture releases over three times its relaxation energy, where one vibration gives far too little, and other routes usually take over. The coupling along the line is very weak, as it is where symmetry forbids it, so other vibrations, or a band just past the edge, may carry the capture. A point charge overstates the repulsion of so heavy or weakly screened a carrier.", "direct_multiphonon_cross_section_at_300_K_cm²": {"HSE06": "under 1e-24", "DD-r²SCAN": "under 1e-24", "HISS": "under 1e-24", "r²SCAN": "under 1e-24"}, "in_HSE06": {"coupling_eV_per_u½Å": 0.0031, "coupling_taken_at": "N_O(+3)", "Sommerfeld_factor_at_300_K": 3.3e-05}}, "agreement_between_methods": {"the_level_lies": {"in the gap's upper half": "HSE06, DD-r²SCAN, HISS and r²SCAN"}, "the_lower_barrier_on_the_curves_is": {"the electron's": "HSE06, DD-r²SCAN, HISS and r²SCAN"}, "the_electron's_capture_is": {"not inverted": "HSE06, HISS and r²SCAN", "inverted": "DD-r²SCAN"}, "the_hole's_capture_is": {"inverted": "HSE06, DD-r²SCAN, HISS and r²SCAN"}, "range_of_λ_among_the_hybrids_as_percent_of_its_mean": 11}, "atoms_in_HSE06": {"orbital_that_takes_the_carrier": "By Löwdin's projections at x = 0.5 and one k-point, which can make like atoms differ, it has 20% on La5 (mostly d), 11% on La6 (mostly d), 11% on La8 (mostly d), 11% on La9 (mostly d), 9% on La7 (mostly d) and 8% on La10 (mostly d), and 58% on the half of the atoms that is furthest from the defect.", "bonds_and_near_distances_that_change_most_Å_from_+4_to_+3": ["O7–La6 2.893 → 3.022", "La8–O14 2.733 → 2.855", "O11–La10 2.710 → 2.827", "O10–La9 2.885 → 2.992", "O8–La5 3.016 → 3.117", "La5–O9 2.952 → 3.036"], "columns": "atom | place at x = 0, in Å from the defect's middle | move to x = 1, in Å | moments at x = 0 and 1, in μB | Bader charges likewise", "about_those_places": "The cell is periodic, and some of these atoms lie nearer to each other, or to the defect's middle, by their images in the next cell than by these places."}, "curves_in_HSE06": {"columns": "x | Q in u½Å | the cell's energy in eV above its own minimum, of N_O(+4) | of N_O(+3). Brackets mark a point that the curve leaves out, as one charge's electrons are changing their state there or before it, and a dash one that wasn't obtained.", "points": ["-1.90 | -5.54 | 2.601 | –", "-1.40 | -4.07 | 1.401 | –", "-0.91 | -2.67 | 0.601 | –", "-0.44 | -1.29 | 0.140 | (0.590)", "0.00 | 0.00 | 0.000 | (0.436)", "0.25 | 0.73 | 0.045 | 0.307", "0.50 | 1.46 | 0.179 | 0.150", "0.75 | 2.19 | 0.401 | 0.039", "1.00 | 2.91 | 0.713 | 0.000", "1.48 | 4.30 | 1.546 | 0.153", "1.94 | 5.64 | 2.652 | 0.607", "2.41 | 7.03 | 4.094 | 1.404", "2.91 | 8.48 | 5.923 | 2.602"]}, "host_crystal": {"primitive_cell_Å": ["3.9352 0.0000 0.0000", "-1.9676 3.4080 0.0000", "0.0000 0.0000 6.1270"], "supercell_matrix": [[2, 4, 0], [2, -2, 0], [-1, -2, -2]], "nearest_image_Å": 13.6, "means_over_directions_in_r²SCAN": {"optical_permittivity": 4.45, "static_permittivity": 26.2, "mean_longitudinal_optical_phonon_meV": 64}, "masses_of_one_band_and_valley_in_HSE06": {"electron": {"density_of_states": 1.0, "harmonic_mean": 1.0}, "hole": {"density_of_states": 2.3, "harmonic_mean": 1.9}}}, "notes_on_the_results": {"notes_with_values_in_HSE06_unless_they_name_another_method": ["This N_O(+3) lies 2.84 eV above the lowest that was found at that charge, and so is metastable. The level between the two charges' lowest states is at 1.70 eV from the valence band's edge.", "N_O(+3) is never the lowest charge (a negative U), by at least 0.05 eV: +4 and +2 are equal at 1.65 eV from the valence band's edge.", "At its own structure N_O(+3) has a lower electronic state than the one whose values are given: by 0.06 eV in HSE06 (net spin 0 μB) and 0.40 eV in r²SCAN (net spin 0 μB).", "In HSE06, DD-r²SCAN and HISS the charge correction of N_O(+4) is large or fits poorly, so the level is less sure.", "The carrier lies on a few of the host's atoms, with much of it far from the defect. So this is probably the host's own polaron, held at most by the defect's charge and strain."]}, "run_times": ["HSE06 relaxation and search for lower electronic states in our DFT code, 4 runs (120 atoms): 24 to 65 s each on one H100.", "HSE06 in our DFT code: both charges' relaxations, the points of both curves, and the searches for lower electronic states (120 atoms): 191 s on one H100.", "HSE06 relaxation of the perfect supercell, and band edges in the primitive cell, in our DFT code (120 atoms): 19 s on one H200.", "HSE06 electron–phonon couplings with the band edges in our DFT code (120 atoms): 131 s on one H100.", "DD-r²SCAN in our DFT code: both charges' relaxations, the points of both curves, and the searches for lower electronic states (120 atoms): 248 s on one H100.", "DD-r²SCAN relaxation of the perfect supercell, and band edges in the primitive cell, in our DFT code (120 atoms): 19 s on one H200.", "HISS in our DFT code: both charges' relaxations, the points of both curves, and the searches for lower electronic states (120 atoms): 227 s on one H100.", "HISS relaxation of the perfect supercell, and band edges in the primitive cell, in our DFT code (120 atoms): 31 s on one H200.", "r²SCAN in our DFT code: both charges' relaxations, the points of both curves, and the searches for lower electronic states (120 atoms): 1,697 s on 32 vCPUs (AMD EPYC 9755).", "r²SCAN relaxation of the perfect supercell, and band edges in the primitive cell, in our DFT code (120 atoms): 18 s on 32 vCPUs (AMD EPYC)."]}